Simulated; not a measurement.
{"series": "Guests making the same hops into vacancies of amorphous Ta₅₀N₃₂O₁₈, in which only the guest changes", "guest": "Ag", "host": "amorphous Ta₅₀N₃₂O₁₈", "what": "One Ag atom on a site of Ta, hopping into a vacancy of that site's element beside it. A real glass needn't diffuse by vacancies, which can close up, above all when it's warm.", "method": "Plane-wave PAW DFT in our DFT code, in neutral cells at the host's own lattice, with a Gaussian smearing of 0.1 eV and no vibrational terms. r²SCAN relaxed the atoms to about 0.025 eV/Å, and ran climbing-image elastic bands to 0.06, at the one k-point (¼, ¼, ¼) and without the program's default test that a top has only one unstable direction. Its energies are single points with a search for lower electronic states, on a shifted 2×2×2 mesh, with a smooth cutoff centred on 540 eV, and are extrapolated to no smearing. PBEsol and RPBE have the same structures, scaled to the host's volume in that functional, with no relaxation or search of their own, so a very low barrier can come out negative. They start from r²SCAN's state, or for a foreign guest from V to Ni afresh, with a moment on it.", "search": "The learned potential PET-MAD-S 1.6 tried 24 random vacancies, each with up to three of its nearest like atoms. 22 stayed open at both ends of a hop with a barrier, and each took its easiest such hop. r²SCAN ran 12 of them for the host's own atom, and these are among those that it confirmed. So they aren't a fair sample of all its sites, and probably favour that atom over a guest. A guest starts from that atom's band. The potential also relaxed three bowed paths for it, and r²SCAN ran the lowest that went another way, if that was about as low. Other neighbours' hops, and the vacancy's way back round the guest, weren't tried.", "definitions": "The substitution energy is that of exchanging a host atom for the guest, with both elements as reservoirs. It and the binding count from any lower state to which the host relaxed once its atom was put back (host_settled_by_eV). A vacancy's formation energy is against its own element too. The binding is positive where the guest makes the vacancy cheaper to form. The barrier is the path's top over its start. The activation over the host's own atom is the guest's barrier, less that atom's on the same hop and less the binding. An element's reference is its crystal, relaxed in each functional: face-centred cubic Ag; body-centred cubic Ta. A rate is (kT/h) exp(−barrier/kT), with that prefactor assumed, for a guest that is already at the start. It ignores the hop back, and so is no rate of diffusion. Neighbours lie within 0.45 Å of the sum of the two covalent radii. Charges and volumes are Bader's, and are null where the program warned of unstable basins at or beside the guest, and for Be, whose charges proved erratic. Moments are Hirshfeld's, and in a host that is otherwise no magnet a small one on the cell alone may be an artefact. atoms_near lists those within 3.6 Å of the guest, by their x, y and z from it in Å. band is at the one k-point, and gives each image's distance of the guest from its start in Å, and its energy in eV. Of the other bands, an unfinished one was usually stopped as too high, so its top is no saddle, and one to no well ends under 0.05 eV below its top. band's_warnings are the program's own codes. estimated_change_at_a_relaxed_volume_eV comes from the pressures and the bulk modulus, and isn't included in any value.", "lab_check": "This sort of host hasn't been checked. In metallic glasses, changes between guests in the main method's mean activation over the host's own atom missed those in measured activation energies of diffusion by 105% of their size.", "known_errors": "Sites differ, and one guest's barriers in one host scatter by a median 60% of their mean. A missed path leaves a barrier too high. Twice as many bowed paths from another seed moved 48 barriers by a mean of 0.000 eV (0.0% of their mean size). Going from the one k-point to the mesh moved 1309 barriers of voids and vacancies by a mean of 0.05 eV (5% of their mean size), and a 3×3×3 mesh then moved 16 voids' barriers by a mean of 0.02 eV (1% of their mean size). VASP's r²SCAN, on the same structures, differed from 23 barriers by a mean of 0.005 eV (0.5% of their mean size). The test of a top's order left 13 voids' barriers unchanged, 12 of them in metallic glasses. Three more, in trial cells of nitrides, gave no comparison, as the repeat found a lower start. No larger cell was tried.", "the_host": {"cells": "3 periodic cells with no surface, chosen from four or five for a low energy and no strong Bragg peak, though so small a cell can be partly ordered or demixed. Learned potentials quenched them from the melt (NEP89, under 1 GPa, at about 100 and 600 K/ps; PET-MAD-S 1.6 at about 300 K/ps), with springs to keep hot anions from pairing. The learned PET-MAD-S 1.6 annealed each briefly and kept whichever of 410 or more local disturbances, swaps of unlike atoms among them, lowered it, and r²SCAN relaxed it to about zero stress. Such a glass can still settle further, and a deposited film can be more porous, less pure or crystalline.", "atoms_in_a_cell": {"N": 36, "O": 20, "Ta": 56}, "in_r²SCAN_without_spin": {"density_g_cm3": 13.16, "one_cell's_rough_bulk_modulus_GPa": 230, "states_at_the_Fermi_level_per_eV_and_atom": 0.28, "mean_Bader_charges_e": {"N": -1.71, "O": -1.29, "Ta": 1.56}}}, "over_the_hops": {"on_Ta_sites": {"substitution_energy_eV": {"count": 4, "mean": {"r²SCAN": 2.13, "PBEsol": 2.14, "RPBE": 2.02}, "r²SCAN's_range": [1.15, 3.12], "r²SCAN's_standard_error": 0.4, "methods'_agreement_beyond_0.05_eV": {"on_each_member's_sign": {"agree": 4, "disagree": 0}, "on_each_pair's_order": {"agree": 5, "disagree": 0, "too_close_to_tell": 1}}}, "binding_to_the_vacancy_eV": {"count": 2, "mean": {"r²SCAN": -0.02, "PBEsol": -0.04, "RPBE": -0.06}, "r²SCAN's_range": [-0.62, 0.58], "r²SCAN's_standard_error": 0.6, "methods'_agreement_beyond_0.05_eV": {"on_each_member's_sign": {"agree": 2, "disagree": 0}, "on_each_pair's_order": {"agree": 1, "disagree": 0}}}, "barrier_eV": {"count": 2, "mean": {"r²SCAN": 1.09, "PBEsol": 1.23, "RPBE": 0.9}, "r²SCAN's_range": [0.96, 1.23], "r²SCAN's_standard_error": 0.14, "methods'_agreement_beyond_0.05_eV": {"on_each_member's_sign": {"agree": 2, "disagree": 0}, "on_each_pair's_order": {"agree": 0, "disagree": 0, "too_close_to_tell": 1}}}, "activation_over_the_host's_own_atom_eV": {"count": 2, "mean": {"r²SCAN": -0.8, "PBEsol": -0.71, "RPBE": -0.83}, "r²SCAN's_range": [-1.45, -0.15], "r²SCAN's_standard_error": 0.65, "methods'_agreement_beyond_0.05_eV": {"on_each_member's_sign": {"agree": 2, "disagree": 0}, "on_each_pair's_order": {"agree": 1, "disagree": 0}}}}}, "hops": [{"hop": 1, "cell": 1, "between_sites_of": "Ta", "barrier_eV": {"r²SCAN": 1.23, "PBEsol": 1.3, "RPBE": 0.89}, "end_over_start_eV": {"r²SCAN": 0.46, "PBEsol": 0.62, "RPBE": 0.68}, "substitution_energy_eV": {"r²SCAN": 3.12, "PBEsol": 3.13, "RPBE": 3.03}, "binding_to_the_vacancy_eV": {"r²SCAN": 0.58, "PBEsol": 0.43, "RPBE": 0.61}, "activation_over_the_host's_own_atom_eV": {"r²SCAN": -1.45, "PBEsol": -1.26, "RPBE": -1.53}, "barrier_of_the_host's_own_atom_eV": {"r²SCAN": 2.1, "PBEsol": 2.14, "RPBE": 1.8}, "vacancy's_formation_energy_with_no_guest_eV": {"r²SCAN": 0.29, "PBEsol": 0.33, "RPBE": -0.15}, "barrier_in_VASP_on_the_same_structures_eV": {"r²SCAN": 1.25}, "log10_of_the_hop's_rate_per_s": {"100 °C": {"r²SCAN": -3.7, "PBEsol": -4.7, "RPBE": 0.9, "spread": 5.6}, "400 °C": {"r²SCAN": 3.9, "PBEsol": 3.4, "RPBE": 6.5, "spread": 3.1}}, "in_r²SCAN": {"with_no_vacancy": {"distance_from_the_site_Å": 0.2, "neighbours": {"N": {"count": 4, "shortest_Å": 2.05, "mean_Å": 2.29}, "Ta": {"count": 11, "shortest_Å": 2.95, "mean_Å": 3.18}}, "charge_e": 0.37, "volume_Å³": 14.7, "moment_μB": 0.0}, "at_the_start": {"neighbours": {"N": {"count": 4, "shortest_Å": 2.06, "mean_Å": 2.28}, "Ta": {"count": 11, "shortest_Å": 2.91, "mean_Å": 3.25}}, "charge_e": 0.42, "volume_Å³": 15.2, "moment_μB": 0.0, "atoms_near": "N -1.11 1.59 -0.67; N 0.72 -1.10 1.88; N 1.69 -1.28 -1.02; N -1.10 -2.17 -0.16; N -0.11 1.56 2.33; Ta -1.55 -1.19 -2.16; Ta 1.14 -0.01 -2.74; Ta 1.90 0.81 2.13; Ta -0.36 2.94 0.65; O 1.82 2.45 0.47; O 1.24 1.90 -2.10; Ta -2.83 -1.22 0.48; Ta 2.60 -1.88 0.74; Ta 0.52 -3.01 -1.26; O 3.23 0.29 0.69; Ta -0.69 -0.19 3.35; N -3.19 -0.02 -1.30; Ta -0.70 2.44 -2.48; Ta -0.33 -3.01 1.88; Ta -3.04 1.88 -0.19; N -3.24 0.57 1.44"}, "at_the_top": {"neighbours": {"N": {"count": 1, "shortest_Å": 2.06, "mean_Å": 2.06}, "O": {"count": 4, "shortest_Å": 2.12, "mean_Å": 2.37}, "Ta": {"count": 7, "shortest_Å": 2.75, "mean_Å": 3.17}}, "charge_e": 0.57, "volume_Å³": 15.8, "moment_μB": 0.0, "atoms_near": "N -0.28 -1.98 -0.47; O -0.28 1.97 0.72; O 1.53 0.49 1.64; O -0.94 1.31 -1.94; O 1.18 -0.54 -2.20; Ta -1.10 -0.73 -2.41; Ta -0.10 0.05 2.84; Ta 0.57 -2.67 1.27; N -3.03 0.62 -0.16; N -1.22 -1.73 2.38; N 2.50 -2.05 -0.08; O 1.82 2.43 -1.35; Ta 0.12 3.25 -0.76; Ta 1.11 -2.65 -1.84; Ta -2.37 2.18 1.15; Ta 3.15 -0.43 1.34"}, "moving_most_across_the_top": "the guest", "at_the_end": {"neighbours": {"O": {"count": 6, "shortest_Å": 2.1, "mean_Å": 2.36}, "Ta": {"count": 6, "shortest_Å": 2.81, "mean_Å": 3.2}}, "charge_e": 0.68, "volume_Å³": 14.7, "moment_μB": 0.0}, "jump_Å": 3.67, "neighbours_left_behind": 14, "other_atoms_that_moved_over_1_Å": ["O 1.0"], "band": [[0.0, 0.0], [0.2, 0.25], [0.2, 0.17], [0.6, 0.42], [1.3, 0.99], [2.1, 1.13], [2.9, 0.91], [3.3, 0.99], [3.6, 0.96], [3.7, 0.64], [3.7, 0.31]], "moved_with_spin": false, "rise_in_the_cell's_pressure_from_start_to_top_GPa": 1.03, "estimated_change_at_a_relaxed_volume_eV": {"barrier": 0.01}}, "notes_on_the_results": {"doubts": ["At the end, a host atom lies over 1 Å from its place in the hop of the host's own atom."]}}, {"hop": 2, "cell": 1, "between_sites_of": "Ta", "barrier_eV": {"r²SCAN": 0.96, "PBEsol": 1.15, "RPBE": 0.91}, "end_over_start_eV": {"r²SCAN": 0.09, "PBEsol": 0.24, "RPBE": 0.27}, "substitution_energy_eV": {"r²SCAN": 1.15, "PBEsol": 1.14, "RPBE": 1.01}, "binding_to_the_vacancy_eV": {"r²SCAN": -0.62, "PBEsol": -0.5, "RPBE": -0.73}, "activation_over_the_host's_own_atom_eV": {"r²SCAN": -0.15, "PBEsol": -0.16, "RPBE": -0.12}, "barrier_of_the_host's_own_atom_eV": {"r²SCAN": 1.73, "PBEsol": 1.81, "RPBE": 1.76}, "vacancy's_formation_energy_with_no_guest_eV": {"r²SCAN": 1.15, "PBEsol": 1.38, "RPBE": 0.66}, "log10_of_the_hop's_rate_per_s": {"100 °C": {"r²SCAN": 0.0, "PBEsol": -2.6, "RPBE": 0.6, "spread": 3.2}, "400 °C": {"r²SCAN": 6.0, "PBEsol": 4.6, "RPBE": 6.3, "spread": 1.7}}, "in_r²SCAN": {"with_no_vacancy": {"distance_from_the_site_Å": 0.5, "neighbours": {"N": {"count": 2, "shortest_Å": 2.33, "mean_Å": 2.42}, "Ta": {"count": 11, "shortest_Å": 2.68, "mean_Å": 3.04}}, "charge_e": -0.44, "volume_Å³": 17.4, "moment_μB": 0.0}, "at_the_start": {"neighbours": {"N": {"count": 2, "shortest_Å": 2.24, "mean_Å": 2.31}, "Ta": {"count": 11, "shortest_Å": 2.79, "mean_Å": 3.08}}, "charge_e": -0.3, "volume_Å³": 17.7, "moment_μB": 0.0, "atoms_near": "N 1.21 1.88 0.00; N -2.06 0.99 0.66; Ta -0.74 -2.68 -0.21; Ta 1.95 0.99 1.79; N -1.71 -1.82 1.50; Ta -2.82 -0.83 -0.05; Ta 2.66 0.69 -1.08; Ta -0.78 0.19 -2.85; Ta 2.26 -1.68 0.99; N -0.41 -1.79 -2.36; Ta 0.23 2.61 -1.69; Ta 1.60 -1.68 -2.15; Ta -1.88 0.00 2.61; O 1.41 -2.90 -0.52; N -2.72 -0.14 -1.97; Ta 0.01 -2.33 2.54; Ta -2.68 1.87 -1.25"}, "at_the_top": {"neighbours": {"N": {"count": 2, "shortest_Å": 2.18, "mean_Å": 2.2}, "Ta": {"count": 7, "shortest_Å": 2.63, "mean_Å": 3.21}}, "charge_e": -0.02, "volume_Å³": 20.2, "moment_μB": 0.0, "atoms_near": "N -2.15 0.19 -0.32; N 1.32 1.19 -1.32; Ta 2.23 -0.29 1.35; Ta -2.02 -0.92 1.74; N -1.65 -2.61 0.52; Ta 2.62 -0.22 -1.90; Ta 0.10 1.91 -2.71; Ta -2.81 -1.66 -0.99; Ta 0.55 0.40 3.45; N 1.95 -2.27 1.91; Ta 0.04 -3.21 1.57"}, "moving_most_across_the_top": "the guest", "at_the_end": {"neighbours": {"N": {"count": 2, "shortest_Å": 2.18, "mean_Å": 2.3}, "Ta": {"count": 8, "shortest_Å": 2.68, "mean_Å": 3.06}}, "charge_e": -0.17, "volume_Å³": 17.7, "moment_μB": 0.0}, "jump_Å": 2.6, "neighbours_left_behind": 8, "other_atoms_that_moved_over_1_Å": [], "band": [[0.0, 0.0], [0.1, 0.1], [0.2, 0.34], [0.3, 0.47], [0.8, 0.75], [1.2, 0.9], [1.7, 0.71], [2.3, 0.34], [2.4, 0.34], [2.5, 0.17], [2.6, 0.11]], "moved_with_spin": false, "rise_in_the_cell's_pressure_from_start_to_top_GPa": 1.22, "estimated_change_at_a_relaxed_volume_eV": {"barrier": 0.0}}}, {"hop": 3, "cell": 2, "between_sites_of": "Ta", "no_barrier": "From both sites the guest relaxed to within 1 Å of one place, so it makes no hop between them.", "no_binding": "The guest's places with and without the vacancy are 1.7 Å apart, so the difference between two sites might count as binding.", "substitution_energy_eV": {"r²SCAN": 2.21, "PBEsol": 2.18, "RPBE": 1.99}, "barrier_of_the_host's_own_atom_eV": {"r²SCAN": 0.73, "PBEsol": 0.62, "RPBE": 0.75}, "vacancy's_formation_energy_with_no_guest_eV": {"r²SCAN": 0.76, "PBEsol": 0.92, "RPBE": 0.44}, "in_r²SCAN": {"with_no_vacancy": {"distance_from_the_site_Å": 0.3, "neighbours": {"N": {"count": 2, "shortest_Å": 2.12, "mean_Å": 2.23}, "O": {"count": 2, "shortest_Å": 2.47, "mean_Å": 2.51}, "Ta": {"count": 8, "shortest_Å": 2.61, "mean_Å": 2.89}}, "charge_e": -0.2, "volume_Å³": 15.8, "moment_μB": 0.0}, "at_the_start": {"neighbours": {"N": {"count": 2, "shortest_Å": 2.17, "mean_Å": 2.24}, "Ta": {"count": 6, "shortest_Å": 2.78, "mean_Å": 3.05}}, "charge_e": 0.12, "volume_Å³": 17.5, "moment_μB": 0.0, "atoms_near": "N 0.71 -0.46 2.00; N -1.23 -1.87 -0.61; Ta -1.43 -0.82 -2.25; O -2.48 1.26 0.32; N 2.51 -1.25 0.02; Ta 0.46 1.47 -2.39; Ta 2.79 0.73 -0.24; N -0.27 2.31 1.93; N -0.95 2.70 -0.98; O 2.09 0.23 -2.21; Ta 0.86 2.94 0.18; Ta 1.57 1.29 2.52; N -2.06 -0.20 2.81; Ta 2.36 -1.64 1.99; N 2.12 2.51 -1.44"}}}, {"hop": 4, "cell": 3, "between_sites_of": "Ta", "no_barrier": "From both sites the guest relaxed to within 1 Å of one place, so it makes no hop between them.", "no_binding": "The guest's places with and without the vacancy are 1.0 Å apart, so the difference between two sites might count as binding.", "doubts": ["Some of these results are doubtful; see the notes after them."], "substitution_energy_eV": {"r²SCAN": 2.04, "PBEsol": 2.13, "RPBE": 2.03}, "barrier_of_the_host's_own_atom_eV": {"r²SCAN": 1.41, "PBEsol": 1.34, "RPBE": 1.49}, "vacancy's_formation_energy_with_no_guest_eV": {"r²SCAN": -0.07, "PBEsol": 0.82, "RPBE": -0.15}, "in_r²SCAN": {"with_no_vacancy": {"distance_from_the_site_Å": 0.2, "neighbours": {"N": {"count": 2, "shortest_Å": 2.37, "mean_Å": 2.44}, "Ta": {"count": 8, "shortest_Å": 2.67, "mean_Å": 2.87}}, "charge_e": -0.38, "volume_Å³": 16.7, "moment_μB": 0.0}, "at_the_start": {"neighbours": {"N": {"count": 2, "shortest_Å": 2.18, "mean_Å": 2.32}, "Ta": {"count": 8, "shortest_Å": 2.77, "mean_Å": 3.1}}, "charge_e": -0.01, "volume_Å³": 17.8, "moment_μB": 0.0, "atoms_near": "N 1.77 1.25 0.24; N -0.20 -1.06 -2.21; O 1.00 -2.29 0.56; Ta -2.32 -0.27 -1.49; Ta 1.26 1.45 2.16; O -1.35 -1.50 2.13; Ta -0.60 -2.67 -1.06; Ta -1.76 0.55 2.29; Ta 1.39 2.23 -1.50; Ta 0.77 -1.62 2.56; N -0.15 3.13 -0.40; N -3.16 -0.18 0.50; N -0.36 1.93 -2.78; N 0.01 0.47 3.51; Ta -2.72 -2.18 0.65; Ta -1.04 3.17 1.32"}}, "notes_on_the_results": {"doubts": ["At the start, a host atom lies over 1 Å from its place in the hop of the host's own atom."]}}], "run_times": ["r²SCAN relaxations and elastic bands in our DFT code, for a hop into a vacancy, 4 runs (111 atoms): 40 to 63 s each on one H200.", "searches for lower electronic states, and single points in r²SCAN, PBEsol and RPBE, in our DFT code, 6 runs (111 to 112 atoms): 53 to 161 s each on one H200.", "a search for paths on the learned potential PET-MAD-S 1.6, 4 runs (111 atoms): 84 to 984 s each on 4 vCPUs (AMD EPYC).", "r²SCAN relaxations and elastic bands in our DFT code, for a hop into a vacancy, 3 runs (111 atoms): 28 to 74 s each on one H100.", "searches for lower electronic states, and single points in r²SCAN, PBEsol and RPBE, in our DFT code, 9 runs (111 to 112 atoms): 51 to 138 s each on one H100.", "r²SCAN relaxations in our DFT code, of a guest on the host's site, 4 runs (112 atoms): 420 to 697 s each on 8 vCPUs (AMD EPYC).", "r²SCAN relaxations and elastic bands in our DFT code, for a hop into a vacancy (111 atoms): 188 s on 16 vCPUs (AMD EPYC).", "r²SCAN relaxation of an element's crystal in our DFT code, 2 runs (1 atoms): 15 to 19 s each on 8 vCPUs (AMD EPYC).", "PBEsol relaxation of an element's crystal in our DFT code, 2 runs (1 atoms): 14 to 15 s each on 8 vCPUs (AMD EPYC).", "RPBE relaxation of an element's crystal in our DFT code, 2 runs (1 atoms): 14 s each on 8 vCPUs (AMD EPYC)."]}